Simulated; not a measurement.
{"formula": "Cs4IrO4", "space_group": "C2/m", "property": "relaxed structure and formation energy", "method": {"name": "r²SCAN", "program": "our DFT code", "known_error": "On oxides and halides in our tests, it missed measured formation enthalpies by 0.07 eV per atom and volumes by 1% on average. Its competing phases and elements may have used one too. Put on one zero, their energies agreed within 0.13 meV per atom in nine of ten, but about one magnetic run in fifty ended in another state."}, "notes": ["A learned potential took the relaxation's first steps, and DFT finished it. No distortion of lower symmetry was looked for, except any that an order of spins or orbitals brings, so the crystal may be unstable against one.", "The values with spin–orbit coupling rest on a further run, with no atom moved and the spins started along c. All the others leave it out.", "The hull is built from a list of measured and predicted phases of these elements, in the same method. Most of those were relaxed by a learned potential and then loosely by DFT, which in a few left the potential's cell as it was.", "In our tests the cohesive energies of 22 transition metals missed by 0.4 eV per atom on average, and a compound carries its elements' errors in proportion.", "A label such as Cs1 counts that element's sites, in the structure's order.", "The formation energy is relative to bcc Cs, fcc Ir and O₂ molecules.", "Its gap is called direct or indirect in the zone of the magnetic cell, which is twice as large as the crystal's primitive cell and folds its bands.", "The magnetic orders were compared without spin–orbit coupling, which is strong on Ir, and can change which is lowest.", "r²SCAN can choose the wrong magnetic order, or give one to a crystal that really has none."], "caution": "Some of these results are doubtful; see the notes after them.", "values": {"formation_energy_eV_per_atom": -1.341, "energy_above_hull_meV_per_atom": 0, "cohesive_energy_eV_per_atom": 3.7, "band_gap_eV": 0.98, "gap_is_direct": false, "least_direct_gap_eV": 1.01, "density_g_per_cm3": 5.85, "volume_Å3_per_atom": 24.83, "magnetic_order": "antiferromagnetic", "kind_of_order_is_decided_in_this_method": true, "net_moment_μB_per_formula_unit": 0.0, "formation_energy_with_spin_orbit_eV_per_atom": -1.346, "band_gap_with_spin_orbit_eV": 0.9, "dimensions_of_bonding": 3, "is_polar": false, "nearest_neighbours_Å": {"Ir–O": 1.92, "Cs–O": 2.93}, "neighbours": {"Cs1": "4 O (2 at 2.93 and 2 at 2.96 Å) [CsO₄, all to one side, with angles of 55, 86, 97 and 139°]", "Cs2": "6 O (2 at 3.04, 2 at 3.05 and 2 at 3.24 Å)", "Ir": "4 O at 1.92 Å [IrO₄ square]", "O": "1 Ir at 1.92 Å and 5 Cs at 2.93 to 3.24 Å"}, "shortest_distances_of_other_pairs_Å": {"Cs–Cs": 3.68, "Cs–Ir": 3.8}, "lowest_mixture_of_other_formulas": [{"formula": "Cs3IrO4", "space_group": "I4/mmm", "share_of_atoms": 0.711, "formation_energy_eV_per_atom": -1.366, "structure_is_from": "Alexandria"}, {"formula": "Cs2O", "space_group": "R-3m", "share_of_atoms": 0.267, "formation_energy_eV_per_atom": -1.115, "structure_is_from": "the Materials Project"}, {"formula": "Ir", "share_of_atoms": 0.022}], "energy_above_that_mixture_meV_per_atom": -72}, "structure": {"cell": {"a": 10.432, "b": 6.727, "c": 6.739, "beta": 109.06}, "sites": [["Cs", "4i", 0.1907, 0, 0.5872], ["Cs", "4i", 0.3843, 0, 0.1559], ["Ir", "2a", 0, 0, 0], ["O", "8j", 0.108, 0.2014, 0.1797]], "relaxed_in": "r²SCAN", "before_relaxation": {"source": "a calculated one from the Materials Project", "space_group": "C2/m", "cell": {"a": 10.431, "b": 6.742, "c": 6.725, "beta": 108.68}, "sites": [["Cs", "4i", 0.1901, 0, 0.5899], ["Cs", "4i", 0.3841, 0, 0.1572], ["Ir", "2a", 0, 0, 0], ["O", "8j", 0.1066, 0.202, 0.1819]]}}, "notes_on_the_results": {"notes": ["An estimate puts this formula's other structure higher. It rests on a stored DFT result in VASP's r²SCAN, shifted by a fit to the scale of our DFT code's r²SCAN. Only the shift depends on a structure that a learned potential relaxed. The nearest is in space group I4/m, and is estimated to lie about 10 meV per atom higher.", "The relaxed crystal is itself among the listed phases, one from the Materials Project, and the Materials Project or the COD lists a sample in its space group.", "Without a U, the gap in r²SCAN of a compound with moments on an open d shell can be several times too narrow."]}, "run_times": {"relaxation_and_ground_state": ["Our DFT code, r²SCAN single point, 6 runs (9 atoms): from 8 s (72 k-points, light settings) to 14 s (96 k-points, spin-polarised, light settings) on 4 vCPUs (AMD EPYC), summing to 69 s.", "Our DFT code, r²SCAN single point, 8 runs (spin-polarised): from 6 s (18 atoms, 42 k-points, light settings) to 12 s (9 atoms, 180 k-points) on 16 vCPUs (AMD EPYC), summing to 76 s.", "Our DFT code, r²SCAN relaxation (9 atoms, 84 k-points, spin-polarised, 5 steps): 16 s on 16 vCPUs (AMD EPYC).", "Our DFT code, r²SCAN single point with band energies, 4 runs (18 atoms, spin-polarised): from 10 s (30 k-points, bands at 10 k-points) to 28 s (90 k-points, bands at 121 k-points) on 16 vCPUs (AMD EPYC), summing to 75 s.", "Our DFT code, r²SCAN+SOC single point with band energies (18 atoms, 30 k-points, bands at 10 k-points): 1.9 min on 16 vCPUs (AMD EPYC).", "Together these used 79 vCPU-minutes."]}}